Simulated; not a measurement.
{"formula": "TaCo6Zn5", "space_group": "Cmmm", "property": "altermagnetism and spin splitting", "method": {"name": "r²SCAN", "program": "dft", "known_error": "Its classing of a given order agreed with a second analysis for all 137 antiferromagnets in our tests, so it is as sure as the calculated order and structure."}, "notes": ["The values leave out spin–orbit coupling.", "The remaining notes are on the crystal's structure and ground state.", "r²SCAN puts the magnetic metals Cr, Fe and Co too low in energy beside many of their compounds, so one that has been made can seem unstable, most of all where that element is among its competing phases.", "r²SCAN can give a metal moments that are too large, or that the real one lacks, and can choose the wrong order."], "values": {"is_altermagnet": false, "largest_spin_moment_within_a_sphere_μB": 1.31, "best_other_order_less_best_altermagnet_meV_per_magnetic_atom": -36}, "structure": {"cell": {"a": 4.12, "b": 12.351, "c": 5.747}, "sites": [["Ta", "2a", 0, 0, 0], ["Co", "4l", 0, 0.5, 0.2517], ["Co", "8n", 0, 0.1683, 0.254], ["Zn", "2d", 0, 0, 0.5], ["Zn", "4i", 0, 0.3336, 0], ["Zn", "4j", 0, 0.3366, 0.5]], "relaxed_in": "r²SCAN", "starting_structure": "a calculated one from the Alexandria database"}, "ground_state": {"method": "r²SCAN", "program": "dft", "energy_above_hull_meV_per_atom": 101, "magnetic_order": "antiferromagnetic"}, "notes_on_the_results": {"notes": ["In the calculated order, spins are opposed in all of the Co2–Co2 pairs at 2.83 Å and in all of the Co1–Co1 pairs at 2.85 Å. An element's sites are numbered as they come in the structure. The real crystal's pattern can be another.", "It isn't an altermagnet, since a translation takes one spin's atoms to the other's, which makes the two spins' bands the same at every k-point. Of the orders that were searched, the best altermagnet lies 36 meV per Co higher."]}}